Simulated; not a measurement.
{"formula": "C10H12FNO3", "space_group": "P2_1", "property": "orbital make-up of the electronic states", "method": {"name": "r²SCAN+rVV10, with Löwdin's projections of the states", "program": "our DFT code", "known_error": "In our tests on 61 crystals, our DFT code and VASP agreed within 0.05 eV on a centre and 1 point on a share nine times in ten, but another choice of orbitals often changes a share by 10 to 60% of itself, and typically moves a centre by 0.1 eV, or by 0.3 for an early metal's d and 0.7 for a metal's p."}, "notes": ["Our DFT code projects the states on free atoms' orbitals, made orthogonal by Löwdin's method, and our own script averages over energy, so counts and shares are approximate.", "A shell's centre is the mean energy of the middle 80% of its filled states, over all its element's atoms, and its marks are the means around their 10% and 90% points. Its count includes its share of the bonds, so a formally empty shell has one too.", "What a shell has below the lowest energy that is counted, as in the 2s bands of N, O and F, is left out, so its count can be short.", "Energies are from the valence-band top, and states are counted down to −12 eV. A shell may have gaps between its marks, so its centre is a mean and needn't be a level. Weight in a distant band can pull a mark far out, and the centre too.", "The shares of the highest filled and the lowest empty state are means over any states that are degenerate with them. Those within 0.3 eV can differ, since a flatter band nearby can outweigh that state.", "The rest of the states lies in shells that aren't named, such as most elements' outer s, or in no orbital, as between the atoms.", "The remaining notes are on the crystal's structure and ground state.", "In a crystal of molecules, the gap in r²SCAN+rVV10 was typically 35 to 45% narrower than by G₀W₀ in our tests."], "structure": {"cell": {"a": 5.863, "b": 5.263, "c": 15.525, "beta": 91.91}, "sites": [["C", "2a", 0.0157, 0, 0.2832], ["C", "2a", 0.0595, 0.5064, 0.8781], ["C", "2a", 0.1, 0.3979, 0.7982], ["C", "2a", 0.1683, 0.4118, 0.9523], ["C", "2a", 0.2343, 0.8519, 0.3047], ["C", "2a", 0.2479, 0.1912, 0.7929], ["C", "2a", 0.3185, 0.2077, 0.948], ["C", "2a", 0.3444, 0.9113, 0.3931], ["C", "2a", 0.3544, 0.1029, 0.8678], ["C", "2a", 0.3778, 0.1953, 0.4091], ["H", "2a", 0.0604, 0.2005, 0.2726], ["H", "2a", 0.0544, 0.1683, 0.1181], ["H", "2a", 0.0375, 0.8498, 0.4515], ["H", "2a", 0.1387, 0.5001, 1.014], ["H", "2a", 0.2, 0.6473, 0.3017], ["H", "2a", 0.2249, 0.6027, 0.4634], ["H", "2a", 0.2546, 0.6041, 0.6514], ["H", "2a", 0.2591, 0.8714, 0.5216], ["H", "2a", 0.2856, 0.1045, 0.7316], ["H", "2a", 0.3582, 0.8925, 0.2556], ["H", "2a", 0.4074, 0.1335, 1.0048], ["H", "2a", 0.5106, 0.8183, 0.3975], ["O", "2a", 0.1282, 0.48, 0.6454], ["O", "2a", 0.2528, 0.2969, 0.4637], ["O", "2a", 0.4692, 0.8059, 0.6317], ["N", "2a", 0.2059, 0.8024, 0.4626], ["F", "2a", 0.4964, 0.4078, 0.1381]], "relaxed_in": "r²SCAN+rVV10", "starting_structure": "a measured one from the Crystallography Open Database"}, "values": {"filled_shells": {"C 2p": {"electrons_per_atom": 2.7, "centre_eV": -4.51, "lower_mark_eV": -8.9, "upper_mark_eV": -0.5}, "H 1s": {"electrons_per_atom": 0.6, "centre_eV": -5.59, "lower_mark_eV": -9.2, "upper_mark_eV": -2.5}, "O 2p": {"electrons_per_atom": 4.7, "centre_eV": -2.99, "lower_mark_eV": -7.4, "upper_mark_eV": -0.6}, "N 2p": {"electrons_per_atom": 3.9, "centre_eV": -7.12, "lower_mark_eV": -8.9, "upper_mark_eV": -3.7}, "F 2p": {"electrons_per_atom": 5.3, "centre_eV": -5.24, "lower_mark_eV": -8.6, "upper_mark_eV": -2.5}}, "shares_within_0.3_eV_of_the_valence_band_top_percent": {"C 2p": 83, "O 2p": 8, "F 2p": 7, "H 1s": 2, "the rest": 1}, "shares_within_0.3_eV_of_the_conduction_band_bottom_percent": {"C 2p": 89, "O 2p": 1, "H 1s": 1, "the rest": 9}, "shares_of_the_highest_filled_state_percent": {"C 2p": 89, "F 2p": 7, "O 2p": 2, "H 1s": 1, "the rest": 1}, "shares_of_the_lowest_empty_state_percent": {"C 2p": 89, "O 2p": 1, "the rest": 10}}, "ground_state": {"method": "r²SCAN+rVV10", "program": "our DFT code", "energy_above_hull_meV_per_atom": 193, "magnetic_order": "none"}, "run_times": {"this_property": ["Our DFT code, r²SCAN+rVV10 single point with density of states (54 atoms, 75 k-points, 440-point k-mesh for the density of states): 3.1 min on 16 vCPUs (AMD EPYC)."]}}